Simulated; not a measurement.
{"property": "XPS core-level shifts at a defect", "host": "monoclinic HfO₂", "formula": "HfO2", "space_group": "P2_1/c", "defect": "C on a site of O next to Ti on a site of Hf", "symbol": "C_O–Ti_Hf(+2)", "charge": 2, "series": ["Core-level shifts of C in monoclinic HfO₂", "Core-level shifts of Ti in monoclinic HfO₂", "Core-level shifts of the host's atoms around a guest on a site of O next to Ti on a site of Hf in monoclinic HfO₂"], "method": "Every value is calculated by DFT, and not measured, in the plane-wave PAW program VASP 6.6.1. The cell has 144 sites, on a lattice from r²SCAN in our DFT code, with one mean-value k-point, a cutoff of 410 eV and the PAW files C, Hf_sv_GW, O and Ti_sv. The start is the lowest state of this charge in an earlier search of many sites, shapes and spins, in r²SCAN and HSE06. Its relaxation is in the meta-GGA r²SCAN, as a closed shell. That state's bonds, charges and core levels are used to choose at most three atoms, within 5.5 Å of the defect. On that structure, r²SCAN, the screened hybrid HSE06 and the GGA PBEsol give each one's binding energy as the difference of two total energies (ΔSCF), without and with a whole core hole. Its electron leaves the cell, the valence electrons relax, and the atoms and the other core electrons are held. The hole has no spin, and there is no spin–orbit coupling. Such an energy holds a constant of the PAW file, so only its shift is given, from a reference in the same supercell. Our own code aligns each cell with the perfect one by its far atoms' core levels, and takes out the potential of a charged defect's images, as Kumagai and Oba's point charges (Phys. Rev. B 89, 195205) in the crystal's calculated static permittivity. Bader charges are from critic2, with the smooth valence density summed in the whole density's basins, so they can differ from all-electron ones. The warm-ups start from neutral atoms' density, which in a charged cell draws a harmless warning from VASP's mixer (BRMIX).", "definitions": "A positive shift is to a higher binding energy. It's that between two peaks of one sample, with one Fermi level, in the limit of few defects. A defect that moves the Fermi level also moves all the peaks together, which isn't counted. A charged defect's own potential is counted, with no screening by free carriers or by a nearby defect of the other sign. The initial-state part is from the Kohn–Sham core level in the ground state, and the screening part is the rest, which is negative where the electrons screen the hole better than at the reference. The final state is the one that an SCF with a closed shell reached, and there are no satellites, widths or intensities. Few atoms lie beside a dilute defect, so a shift doesn't show that its peak could be seen. A small v is a vacancy.", "lab_check": "This method missed its lab check, whose mark was a mean miss of 25%. On 36 shifts of a host's atom with one or two known bonds changed, r²SCAN's mean miss was 0.63 eV, or 56% of the measured shifts' mean size (59% in HSE06 and 52% in PBEsol). Of the 34 that were measured at 0.3 eV or more, it gave 33 the right sign and 1 almost no shift, but it gave the smaller shift of Si–H in silicon the wrong sign. All are lines of O, C, Si, Ge or As, so no metal's line was checked, and none was measured at a lone defect in a bulk crystal. They are of the same bond at a surface, at an interface or in a film, where its strain, screening and charge differ. Our shift was too large in 13 of the 14 where our defect was charged (mostly O–H), and too small in 15 of the 22 where it was neutral. On 6 shifts between two forms of a guest, mostly in heavily doped or implanted samples, r²SCAN's mean miss was 2.55 eV (89%), with every sign right. Most of that miss is from two shifts in SiO₂ between forms of opposite charge, which it made about 2.5 times too large.", "known_error": "In our tests in r²SCAN, a cell about twice as large moved 35 shifts at 16 charged defects by a mean 0.02 eV (1.5% of their mean size) and at most 0.08, and 12 shifts at 6 neutral ones by a mean 0.04 eV (6%) and at most 0.15, at a deep defect in silicon. A cutoff of 600 eV with harder PAW files for the light elements moved 20 shifts by a mean 0.01 eV (0.7%). Like atoms' core levels in the perfect cells differ by up to 0.04 eV, and mostly by under 0.01, so a shift of under 0.1 eV means little. Searching 61 defects again, with three times the random moves, found a lower state at 7 of their 183 stable charges (4%).", "lines": [{"line": "C 1s", "atom": "C1", "which": "the defect's own C", "neighbours_in_r²SCAN": "2 O at 1.48 to 1.50 Å, 1 Ti at 1.98 Å and 2 Hf at 2.40 to 2.76 Å", "Bader_charge_in_r²SCAN_e": 0.15, "against": "the line of C_i(+4) in the same crystal", "shift_eV": {"r²SCAN": -6.18, "HSE06": -6.14, "PBEsol": -5.82}, "agreement_between_methods": "The three methods agree on the sign. They span 0.36 eV, or 6% of their mean size.", "parts_in_r²SCAN_eV": {"initial_state": -5.18, "screening": -1.0}, "alignment_and_images_included_in_r²SCAN_eV": -0.43, "reference_sites_in_r²SCAN": [{"neighbours": "4 O at 1.39 to 1.43 Å and 4 Hf at 2.61 to 2.81 Å", "Bader_charge_e": 2.1}]}, {"line": "Ti 2p", "atom": "Ti2", "which": "the defect's own Ti", "neighbours_in_r²SCAN": "6 O at 1.95 to 2.32 Å and 1 C at 1.98 Å", "Bader_charge_in_r²SCAN_e": 2.08, "against": "the line of Ti_Hf(0) in the same crystal", "shift_eV": {"r²SCAN": -1.01, "HSE06": -1.42, "PBEsol": -0.84}, "agreement_between_methods": "The three methods agree on the sign. They span 0.58 eV, or 53% of their mean size.", "parts_in_r²SCAN_eV": {"initial_state": -1.1, "screening": 0.09}, "alignment_and_images_included_in_r²SCAN_eV": 0.38, "reference_sites_in_r²SCAN": [{"neighbours": "7 O at 1.89 to 2.31 Å", "Bader_charge_e": 2.32}]}, {"line": "O 1s", "atom": "O4", "which": "the O whose bonds the defect changes most, or one of several such, which is on or near a site of its own, 1.5 Å from the nearest part of the defect", "neighbours_in_r²SCAN": "1 C at 1.50 Å, 2 Hf at 2.18 to 2.19 Å and 1 Ti at 2.32 Å", "Bader_charge_in_r²SCAN_e": -1.2, "against": "the line of O on the same kind of site in the perfect crystal", "shift_eV": {"r²SCAN": 1.83, "HSE06": 1.89, "PBEsol": 1.79}, "shift_from_the_mean_line_of_all_its_sites_eV": {"r²SCAN": 1.58, "HSE06": 1.63, "PBEsol": 1.56}, "agreement_between_methods": "The three methods agree on the sign. They span 0.10 eV, or 5% of their mean size.", "parts_in_r²SCAN_eV": {"initial_state": 1.96, "screening": -0.13}, "alignment_and_images_included_in_r²SCAN_eV": 0.33, "reference_sites_in_r²SCAN": [{"share": 0.5, "neighbours": "4 Hf at 2.14 to 2.25 Å", "Bader_charge_e": -1.35, "shift_from_the_mean_eV": 0.24}, {"is_this_atom's": true, "share": 0.5, "neighbours": "3 Hf at 2.04 to 2.14 Å", "Bader_charge_e": -1.29, "shift_from_the_mean_eV": -0.24}]}], "structure_in_r²SCAN": {"shape": "One C lies between the sites, with 2 O at 1.48 to 1.50 Å, 1 Ti at 1.98 Å and 2 Hf at 2.40 to 2.76 Å. One Ti lies 0.39 Å from a 7-fold site of Hf, with 6 O at 1.95 to 2.32 Å and 1 C at 1.98 Å. A 3-fold site of O is empty, 1.01 Å from the C and 2.33 Å from the Ti. Those two atoms are 1.98 Å apart. The empty site of O is of kind 2 of 2, which has 3 Hf at 2.04 to 2.14 Å in the perfect crystal.", "largest_force_eV_per_Å": 0.03, "triplet_above_the_closed_shell_at_this_structure_and_k_point_eV": 1.89, "nearest_and_most_shifted_atoms": {"columns": "atom, x, y and z (Å from the defect's middle), Bader charge (e), and initial-state shift (eV; C 1s, Hf 4f, O 1s and Ti 2p) from its own site in the perfect crystal, or for one of the defect's own atoms from its reference", "rows": ["C1 0.630 0.109 0.288 +0.15 -5.18", "Ti2 -1.087 -0.862 0.178 +2.08 -1.10", "O3 0.964 -1.332 0.322 -1.21 +1.92", "O4 0.251 0.219 1.733 -1.20 +1.96", "O5 -1.416 -2.229 -1.171 -1.31 +0.58", "O6 -2.292 0.337 1.218 -1.32 +0.62", "O7 -1.775 0.286 -1.361 -1.33 +0.80", "O8 -1.787 -2.297 1.459 -1.33 +0.47", "Hf9 2.262 1.827 -0.119 +2.59 +0.28", "Hf10 -0.335 1.434 -2.428 +2.63 +0.57", "O11 1.390 2.407 -1.969 -1.30 +0.51", "O12 2.954 0.373 1.270 -1.33 +0.33", "O13 0.868 -0.104 -3.012 -1.30 +0.39", "O14 0.964 3.234 0.564 -1.29 +0.40", "Hf15 1.807 -1.150 2.443 +2.64 +0.71", "O16 -1.340 2.925 -1.167 -1.35 +0.41", "Hf17 -1.168 1.450 2.845 +2.67 +0.64", "O18 3.183 -2.313 1.405 -1.35 +0.70", "Hf19 2.220 -3.383 -0.257 +2.66 +0.73"]}, "references": {"C_i(+4)": "One C lies between the sites, with 4 O at 1.39 to 1.43 Å and 4 Hf at 2.61 to 2.81 Å. Of the host's other atoms, these have drawn apart: Hf–O from 2.14 to 2.90 Å, O–Hf from 2.16 to 2.97 Å and Hf–O from 2.14 to 2.81 Å.", "Ti_Hf(0)": "One Ti lies on a 7-fold site of Hf, with 7 O at 1.89 to 2.31 Å."}, "primitive_cell_Å": ["5.1136 0.0000 -0.0068", "0.0000 5.1816 0.0000", "-0.8647 0.0000 5.2237"], "supercell_matrix": [[-1, 2, -1], [1, 2, 1], [2, -1, -1]], "nearest_image_Å": 12.4}, "run_times": ["r²SCAN relaxation in VASP, with core levels and a triplet's single point, 3 runs (144 to 145 atoms): 564 to 1,029 s each on 16 vCPUs (AMD EPYC, Intel Xeon).", "r²SCAN relaxation of the perfect cell in VASP, with core levels and Bader charges (144 atoms): 341 s on 16 vCPUs (AMD EPYC).", "r²SCAN single point in VASP, and its Bader charges in critic2, 4 runs (144 to 145 atoms): 246 to 520 s each on 16 vCPUs (AMD EPYC, Intel Xeon).", "r²SCAN single points without a core hole and with each, in VASP, from a semilocal warm-up, 4 runs (144 to 145 atoms): 415 to 891 s each on 16 vCPUs (AMD EPYC).", "HSE06 single point without a core hole, in VASP, from a semilocal warm-up, 4 runs (144 to 145 atoms): 1,096 to 2,131 s each on 16 vCPUs (AMD EPYC, Intel Xeon).", "HSE06 single point with a core hole, in VASP, from a semilocal warm-up, 7 runs (144 to 145 atoms): 1,254 to 13,012 s each on 16 vCPUs (AMD EPYC, Intel Xeon).", "PBEsol single points without a core hole and with each, in VASP, from a semilocal warm-up, 4 runs (144 to 145 atoms): 272 to 1,377 s each on 16 vCPUs (AMD EPYC).", "PBEsol single point without a core hole, in VASP, from a semilocal warm-up (144 atoms): 222 s on 16 vCPUs (AMD EPYC)."]}